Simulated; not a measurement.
{"formula": "RbScGeTe3", "space_group": "P2_1/m", "property": "spin–orbit splittings at the band edges", "method": {"name": "r²SCAN with spin–orbit coupling", "program": "dft", "known_error": "In our tests on 11 semiconductors with no atom heavier than tellurium, r²SCAN's split-off energies were typically 5% under the measured ones (in Carrier and Wei, arXiv:cond-mat/0403409), while its gaps are usually too narrow, and its spin splittings have had only one test against measurement (Sakano et al., arXiv:1205.3005)."}, "notes": ["The bands, and so the gap, were made self-consistent with spin–orbit coupling, with no atom moved.", "The crystal has an inversion, which with time reversal keeps every level twofold, so no band's spins are split.", "Coordinates of k are in the reciprocal axes of the conventional cell.", "The remaining notes are on the crystal's structure and ground state.", "Without spin–orbit coupling, a narrow gap in r²SCAN+rVV10 of a compound of Sb, Te, Hg or Tl can be too wide as well as too narrow.", "With spin–orbit coupling a gap in r²SCAN+rVV10 is usually too narrow, so it needn't be nearer the real one than the gap without."], "values": {"r²SCAN_gap_without_the_coupling_eV": 0.95, "r²SCAN_gap_with_the_coupling_eV": 0.79, "valence_top_at": "Γ", "conduction_bottom_at": "near k = (0.08, 0, 0.25)", "valence_spin_splitting_meV": 0, "valence_spin_splitting_coefficient_α_eV_Å": 0, "conduction_spin_splitting_meV": 0, "conduction_spin_splitting_coefficient_α_eV_Å": 0}, "structure": {"cell": {"a": 9.21, "b": 4.16, "c": 11.473, "beta": 111.98}, "sites": [["Rb", "2e", 0.2248, 0.25, 0.2762], ["Sc", "2e", 0.6287, 0.25, 0.1564], ["Ge", "2e", 0.1179, 0.25, 0.5509], ["Te", "2e", 0.1264, 0.25, 0.785], ["Te", "2e", 0.6081, 0.25, 0.8985], ["Te", "2e", 0.667, 0.25, 0.426]], "relaxed_in": "r²SCAN+rVV10", "starting_structure": "a calculated one from the Alexandria database"}, "ground_state": {"method": "r²SCAN+rVV10", "program": "dft", "energy_above_hull_meV_per_atom": 0, "magnetic_order": "none"}, "notes_on_the_results": {"notes": ["Without the coupling, neither edge is a threefold level that lies clear of the other bands, so no split-off energy is given."]}, "run_times": {"this_property": ["r²SCAN single point (12 atoms, 30 k-points): 12 s on 4 vCPUs (Intel Xeon).", "r²SCAN single point (12 atoms, 120 k-points): 10 s on 16 vCPUs (Intel Xeon).", "r²SCAN single point with band energies, 2 runs (12 atoms, 60 k-points): 13 s (bands at 37 k-points) and 18 s (bands at 118 k-points) on 16 vCPUs (Intel Xeon).", "r²SCAN single point with band energies (12 atoms, 60 k-points, bands at 11 k-points): 15 s on 4 vCPUs (Intel Xeon).", "r²SCAN+SOC single point with band energies (12 atoms, 48 k-points, with a search for the band edges over many further k-points): 21 s on 16 vCPUs (Intel Xeon).", "Together these used 18 vCPU-minutes."]}}